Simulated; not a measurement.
{"formula": "SrPt2AlGe", "space_group": "P4/nmm", "property": "relaxed structure and formation energy", "method": {"name": "r²SCAN", "program": "our DFT code", "known_error": "On alloys and other crystals with few anions or none in our tests, it missed measured formation enthalpies by 0.05 eV per atom and volumes by 1.5% on average. Its competing phases and elements may have used any of our builds. Put on one zero, their energies agreed within 0.13 meV per atom in nine of ten, but about one magnetic run in fifty ended in another state."}, "notes": ["A learned potential took the relaxation's first steps, and DFT finished it. No distortion of lower symmetry was looked for, except any that an order of spins or orbitals brings, so the crystal may be unstable against one.", "The values with spin–orbit coupling rest on a further run, with no atom moved. All the others leave it out. In our tests on six compounds, our DFT code and VASP differed by 0.01 eV per atom on average in the coupling's effect on the formation energy.", "The hull is built from a list of measured and predicted phases of these elements, in the same method. Most of those were relaxed by a learned potential and then loosely by DFT, which in a few left the potential's cell as it was.", "In our tests the cohesive energies of 22 transition metals missed by 0.4 eV per atom on average, and a compound carries its elements' errors in proportion.", "The states at the Fermi level are averaged over about 0.1 eV.", "A label such as Pt1 counts that element's sites, in the structure's order.", "The formation energy is relative to fcc Sr (ferromagnetic in r²SCAN, unlike the real metal; the moments lower that metal by about 8 meV per Sr atom), fcc Pt, fcc Al and diamond Ge.", "Our list of phases has no other structure of this formula, so none was compared."], "values": {"formation_energy_eV_per_atom": -0.964, "energy_above_hull_meV_per_atom": 78, "cohesive_energy_eV_per_atom": 5.09, "band_gap_eV": 0.0, "states_at_fermi_level_per_eV_per_atom": 0.54, "unenhanced_sommerfeld_coefficient_mJ_per_K2_per_mol_of_atoms": 1.27, "density_g_per_cm3": 9.77, "volume_Å3_per_atom": 19.63, "magnetic_order": "none", "formation_energy_with_spin_orbit_eV_per_atom": -0.945, "band_gap_with_spin_orbit_eV": 0.0, "states_at_fermi_level_with_spin_orbit_per_eV_per_atom": 0.56, "dimensions_of_bonding": 3, "is_polar": false, "nearest_neighbours_Å": {"Pt–Ge": 2.54, "Pt–Al": 2.55, "Sr–Ge": 3.28}, "neighbours": {"Sr": "4 Ge at 3.28 Å, 8 Pt (4 at 3.31 and 4 at 3.39 Å) and 4 Al at 3.46 Å", "Pt1": "4 Ge at 2.54 Å, 4 Pt at 3.03 Å and 4 Sr at 3.39 Å", "Pt2": "4 Al at 2.55 Å, 1 Ge at 2.60 Å and 4 Sr at 3.31 Å", "Al": "4 Pt at 2.55 Å, 4 Al at 3.03 Å and 4 Sr at 3.46 Å [distorted cuboctahedron]", "Ge": "5 Pt (4 at 2.54 and 1 at 2.60 Å) and 4 Sr at 3.28 Å"}, "lowest_mixture_of_other_formulas": [{"formula": "SrPtGe", "space_group": "P2_13", "share_of_atoms": 0.6, "formation_energy_eV_per_atom": -0.996, "structure_is_from": "the Materials Project"}, {"formula": "PtAl", "space_group": "P2_13", "share_of_atoms": 0.4, "formation_energy_eV_per_atom": -1.11, "structure_is_from": "the Materials Project"}], "energy_above_that_mixture_meV_per_atom": 78}, "structure": {"origin_choice": 2, "cell": {"a": 4.286, "c": 10.685}, "sites": [["Sr", "2c", 0.25, 0.25, 0.2454], ["Pt", "2a", 0.75, 0.25, 0], ["Pt", "2c", 0.25, 0.25, 0.6297], ["Al", "2b", 0.75, 0.25, 0.5], ["Ge", "2c", 0.25, 0.25, 0.8728]], "relaxed_in": "r²SCAN", "before_relaxation": {"source": "a calculated one from the Open Quantum Materials Database", "space_group": "P4/nmm", "origin_choice": 2, "cell": {"a": 4.334, "c": 10.68}, "sites": [["Sr", "2c", 0.25, 0.25, 0.2454], ["Pt", "2a", 0.75, 0.25, 0], ["Pt", "2c", 0.25, 0.25, 0.6288], ["Al", "2b", 0.75, 0.25, 0.5], ["Ge", "2c", 0.25, 0.25, 0.8723]]}}, "notes_on_the_results": {"notes": ["No lower state came from starting with parallel or opposed spins."]}, "run_times": {"relaxation_and_ground_state": ["The learned potential PET-MAD, first guess at the structure, which DFT may not use (10 atoms): 13 s on 4 vCPUs (AMD EPYC).", "Our DFT code, r²SCAN single point, 9 runs (10 atoms): from 8 s (192 k-points, light settings) to 19 s (192 k-points, spin-polarised, light settings) on 4 vCPUs, summing to 2.1 min.", "Our DFT code, r²SCAN single point, 3 runs (20 atoms, spin-polarised, light settings): from 12 s (100 k-points) to 17 s (96 k-points) on 16 vCPUs (AMD EPYC), summing to 42 s.", "Our DFT code, r²SCAN relaxation, 2 runs (10 atoms): 8 s (196 k-points, 6 steps) and 11 s (432 k-points, 5 steps) on 16 vCPUs (AMD EPYC).", "Our DFT code, r²SCAN single point with band energies (10 atoms, 256 k-points, bands at 130 k-points): 10 s on 16 vCPUs (AMD EPYC).", "Our DFT code, r²SCAN single point with density of states (10 atoms, 147 k-points, 1,176-point k-mesh for the density of states): 9 s on 16 vCPUs (AMD EPYC).", "Our DFT code, r²SCAN+SOC single point with density of states (10 atoms, 147 k-points, 1,176-point k-mesh for the density of states): 42 s on 16 vCPUs (AMD EPYC).", "Together these used 42 vCPU-minutes."]}}